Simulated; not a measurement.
{"formula": "Ca4AuIn3", "space_group": "P4/mmm", "property": "Mössbauer parameters", "of": {"nucleus": "197Au"}, "method": {"name": "r²SCAN", "program": "dft", "known_error": "Those of linear gold(I) were 11 to 38% too small, and those of square-planar gold(III) up to 1.9 mm/s off, most of all where the measured one is near zero."}, "notes": ["Spin–orbit coupling is left out, which can move the gradients at and beside Au and In. In our tests it moved some heavy elements' by next to nothing, and Bi's in Bi₂Se₃ by over half.", "The line was fitted to shifts from −1.47 to +2.45 mm/s, so one outside that range may be further off."], "structure": {"cell": {"a": 3.72, "c": 15.599}, "sites": [["Ca", "2g", 0, 0, 0.1116], ["Ca", "2g", 0, 0, 0.3727], ["Au", "1c", 0.5, 0.5, 0], ["In", "1d", 0.5, 0.5, 0.5], ["In", "2h", 0.5, 0.5, 0.244]], "relaxed_in": "r²SCAN", "starting_structure": "a calculated one from the Alexandria database"}, "values": {"sites": {"Au": {"isomer_shift_mm_per_s": null, "quadrupole_splitting_mm_per_s": -0.33, "Vzz_1e21_V_per_m2": -3.1, "asymmetry": 0, "Vzz_axis": "along c"}}}, "ground_state": {"method": "r²SCAN", "program": "dft", "energy_above_hull_meV_per_atom": 23, "magnetic_order": "none"}, "notes_on_the_results": {"notes": ["The parameters are for atoms at rest. Velocities are for the γ ray of 77.3 keV. The splitting has the sign of eQVzz, for the ground level's tabulated quadrupole moment Q of +547 mb (Stone, IAEA, INDC(NDS)-0833, 2021).", "At Au the isomer shift comes out as +6.21 mm/s.", "By Löwdin's projections in the DFT code, Au's d orbitals hold 9.70 electrons, and dxy + dx²−y² − (dxz + dyz)/2 − dz² is 0.00, with z along the axis of Vzz. These counts move charge from anions to cations, so they compare only between sites with like neighbours, and to about 0.03 electron. A positive imbalance makes Vzz more positive, but uneven p orbitals, which aren't counted, often outweigh it.", "The isomer shift is against a source in Pt, from the density at the nucleus by a straight line that is fitted to the measured shifts of 12 sites. It misses those by nearly a fifth of their range, so the shift isn't given as a value."]}, "run_times": {"this_property": ["r²SCAN single point with electric field gradients (8 atoms, 1,936 k-points): 83 s on 4 vCPUs (Intel Xeon).", "r²SCAN single point with electric field gradients on a coarser k-mesh as a check (8 atoms, 864 k-points): 48 s on 4 vCPUs (Intel Xeon).", "r²SCAN single point (8 atoms, 392 k-points): 29 s on 4 vCPUs (AMD EPYC).", "Together these used 11 vCPU-minutes."]}}